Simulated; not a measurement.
{"title": "Selective deposition: binding and first reactions of Ru(tmm)(CO)₃ [tricarbonyl(trimethylenemethane)ruthenium] on amorphous Si₃N₄ with 4.3 NH₂ and 4.3 NH per nm²", "notation": "A star marks what is bound to the surface. ·H marks a molecule or ligand that has taken up a hydrogen. tmm is trimethylenemethane and CO is carbonyl.", "series": [{"series": "Selective deposition: Ru(tmm)(CO)₃ [tricarbonyl(trimethylenemethane)ruthenium] on each surface", "what_changes": "the surface"}, {"series": "Selective deposition: each precursor on amorphous Si₃N₄ with 4.3 NH₂ and 4.3 NH per nm²", "what_changes": "the precursor"}], "method": {"slab": "The slab was cut from a glass that learned NEP potentials quenched from the melt, and that r²SCAN+rVV10 relaxed to zero stress. Its lower part is held, and the cut bonds there are capped with H. The learned PET-MAD-S 1.6 annealed both the glass and the slab's top, and r²SCAN+rVV10 then chose among several forms. For this record DFT relaxed all but the 39 held atoms of the slab's 105 (Si₃₁N₄₆H₂₈), in a periodic cell of 10.73 by 10.87 Å at 87° (1.16 nm²) that is 30 Å high.", "dft": "Plane-wave PAW DFT, with a cutoff of 540 eV (around which the plane waves fade out), the Γ point alone, Gaussian smearing of 0.01 eV and a dipole correction. Each gas is one molecule in a box, at the same cutoff. Structures were converged on r²SCAN+rVV10's own forces, to 0.03 eV/Å unless a doubt says otherwise, by our optimiser, in which a learned potential only chooses the next point. Each energy is then a single point with a search for lower electronic states, magnetic ones included. The values in HSE06-D3(BJ), optB88-vdW, rev-vdW-DF2 and ωB97M-V are such single points on r²SCAN+rVV10's structures, and not those methods' own minima or saddles.", "search_for_poses": "Poses of the whole molecule were proposed by the learned potential PET-MAD-S 1.6.0 and another learned potential, from 240 starts and by brief heating. DFT relaxed 7 of the lowest. The bound state is the lowest that stayed whole, of those and of the reactions' own starts, and a lower one may exist.", "search_for_reactions": "The sorts of reaction were chosen by rule, from the molecule's groups and the face's sites. Each was searched with the potential PET-MAD (PET-MAD-S 1.6, learned from r²SCAN without spin), with D3(BJ) added, from many docked starts at a few sites of each kind and from the lowest poses, by climbing from half-made bonds and by driving them. A second search with a learned potential proposed further paths. DFT followed the likeliest paths of the likeliest sorts, going by their tops and by how firmly their products are held. A product is its own path's, and a lower one may lie at another site. A saddle has a negative curvature in DFT, and was followed down on both sides. No barrier was searched for between the gas, the bound state and a path's own start. A lower path, or another reaction altogether, may exist.", "warnings": "The optimiser's points go through the program's interface for dynamics, which can warn of a trajectory's energy whenever the search jumps to an unrelated structure. A real change of electronic state at a given structure shows against its single point, and is then listed as a doubt.", "states": "All of these are r²SCAN+rVV10's, unless a key names another method. An atom's number is its place in the cell, and a bonded neighbour is any atom within about 1.3 times the sum of the covalent radii, which at a saddle can be a mere contact. Energies count from the surface before the step, with any arriving gas far away. An imaginary wavenumber is from DFT's curvature along a direction that the optimiser's model gave, so its size is a lower limit. A slab's gap and edges are those of the whole thin slab at its k-points, surface states and underside included, so they aren't the material's own. Where a molecule has no bound empty level, its LUMO is a state of its box. The dipole is the whole cell's, and is positive where its positive end is on top. Lists of vibrations hold the other atoms still, and so can give a smaller imaginary one. Positions are those of the molecule and the atoms that hold it, with the vacuum along +z."}, "known_errors": ["This method's transition states missed our check against measurements: r²SCAN+rVV10 put 18 of 19, mostly of small molecules on silicon and metals, lower against the gas than experiments do, and was off by 0.38 eV on average (76% of their mean size, or 3.7 decades in a rate at 250 °C), and rev-vdW-DF2 by 0.30 eV (59%). A second check judged r²SCAN+rVV10's mean errors by pass marks that we fixed beforehand. Its measurements are mostly of small molecules, and its desorptions mostly of weakly bound ones, near 200 K. The 55 free-energy barriers to desorption from metals were 22% off, mostly too high, which passes, but is no better than guessing one value for all (rev-vdW-DF2 was 30% off, mostly too low, and misses). Without Au and Ag r²SCAN+rVV10's error is 32%, which would miss. The 31 on bare oxides and graphite were 18% off, which passes (rev-vdW-DF2 was 29% off, and misses). The 20 prefactors of desorption were 1.5 decades off, mostly too high, which only just passes, but is no better than guessing one value for all. The 16 free-energy barriers to a first reaction on metals were 26% off, mostly too low, which misses (rev-vdW-DF2 was 26% off, mostly too low, and misses). The 14 free-energy barriers to a layer's decomposition on metals were 51% off, mostly too high, which misses, and is no better than guessing one value for all (rev-vdW-DF2 was 50% off, and misses). The worst was four times too high, in a perfect layer that left its fragments no free site, and 3 more layers gave no value. The 10 chances that a precursor reacts at a collision were 4.2 decades off, too high in 8, which misses, and is no better than guessing one value for all (rev-vdW-DF2 was 4.0 decades off, too high in 8, and misses). About half of those references are our estimates from the dose that saturates a face, whereas the calculation is for its best site. The 12 chances that H₂ or CH₄ reacts at a collision with a metal were 1.6 decades off, too high in 12, which passes (rev-vdW-DF2 was 1.0 decades off, too high in 10, and passes). The 43 full layers' densities were 27% off, which misses. On metals the outcome was right for 42 of 43 molecules that react on heating, and 18 of 27 that leave whole, which misses. Another 5 of its slowest cases hadn't ended. No rate was checked for a precursor of Mo, Ru or Hf, on a native oxide, or for any precursor on a layer.", "In r²SCAN+rVV10, 39 bound states moved by 0.02 eV on average (1% of the binding), and by 0.2 eV at most. The tops of 34 fastest reactions moved by 0.11 eV (11% of the barrier): four were lower by 0.1 to 0.5 eV, and three were higher, the worst by 0.8 and 1.2 eV. Once a slower reaction's top fell by 0.5 eV, which made it the fastest. Both searches share their potentials and their rules for sites, so they can miss the same path.", "Outside the rates, energies are electronic ones, extrapolated to no smearing, with no zero-point, thermal or entropy terms and no spin–orbit coupling. They hold for this slab and coverage, and the slab's size wasn't varied for this case.", "The face is one ideal slab, without steps, defects or impurities other than any that its description names, and it carries one such molecule in each cell.", "These are calculated steps on ideal slabs, and no forecast of whether or where a film grows, even where the methods agree. A rule that we built on such steps called 22 of 50 published cases of selective deposition rightly (44%), where always saying “no selectivity” gets 25.", "The Si₃N₄ slab isn't in its lowest form. The values here count from the slab as it was prepared, unless they say otherwise."], "doubts": ["This is one patch of 1.2 nm² of one glass, whose sites differ from each other and from other patches'. Its top has tetrahedra that share an edge, which may be unusually reactive."], "binding": {"value": {"quantity": "adsorption energy, which is negative where it binds. With its sign turned it's the barrier to desorption, if none lies in the way of adsorption", "eV": {"r²SCAN+rVV10": -0.68, "HSE06-D3(BJ)": -0.76, "optB88-vdW": -0.78, "rev-vdW-DF2": -0.58, "ωB97M-V": -0.72}, "agreement": "The slab's 5 methods with dispersion agree on the sign, and span 0.20 eV, or 29% of r²SCAN+rVV10's value."}, "relaxed_poses_above_the_lowest_in_r²SCAN+rVV10_eV": "0.00, 0.00, 0.01, 0.03, 0.06 (it reacted), 0.07, 0.43. These are the relaxations' own energies, before any search for a lower magnetic state.", "held_by": "no bond or hydrogen bond, going by distances", "shortest_distances_Å": {"its H to the face's N": 2.42}, "states": {"the surface alone": {"bonded_neighbours_Å": {"H90": "N72 1.01", "N97": "H98 1.01, H99 1.01, Si63 1.72"}, "bader_charges_e": {"H90": 0.37, "N97": -1.57}, "gap_eV": {"r²SCAN+rVV10": 3.77, "HSE06-D3(BJ)": 4.4}, "band_edges_from_the_vacuum_eV": {"r²SCAN+rVV10": {"highest_filled": -4.53, "lowest_empty": -0.76}, "HSE06-D3(BJ)": {"highest_filled": -5.15, "lowest_empty": -0.75}}, "dipole_e_Å": 0.48}, "the free molecule": {"bonded_neighbours_Å": {"Ru106": "C119 1.91, C117 1.91, C121 1.91, C108 2.08, C107 2.24, C110 2.24, C109 2.24", "H113": "C109 1.08", "C121": "O122 1.14, Ru106 1.91"}, "bader_charges_e": {"Ru106": 0.9, "H113": 0.03, "C121": 1.01}, "homo_lumo_gap_eV": {"r²SCAN+rVV10": 5.03, "HSE06-D3(BJ)": 5.85}}, "the bound molecule": {"bonded_neighbours_Å": {"H90": "N72 1.01", "N97": "H98 1.01, H99 1.01, Si63 1.73", "Ru106": "C121 1.91, C119 1.91, C117 1.92, C108 2.08, C107 2.24, C110 2.24, C109 2.25", "H113": "C109 1.08", "C121": "O122 1.15, Ru106 1.91"}, "bader_charges_e": {"H90": 0.37, "N97": -1.55, "Ru106": 0.9, "H113": 0.1, "C121": 0.99, "sum over the atoms from the gas": -0.03}, "gap_eV": {"r²SCAN+rVV10": 3.09, "HSE06-D3(BJ)": 4.15}, "dipole_e_Å": 0.22}}, "vibrations": {"method": "r²SCAN+rVV10, harmonic, with imaginary wavenumbers written as negative", "moving_atoms": "C7H6O3Ru", "zero_point_energy_less_the_reactants_eV": 0.02, "wavenumbers_per_cm": [3219, 3217, 3210, 3123, 3120, 3100, 2107, 2047, 2022, 1501, 1488, 1483, 1370, 1366, 1057, 1048, 999, 976, 952, 919, 902, 861, 831, 799, 781, 569, 559, 552, 488, 483, 475, 471, 470, 442, 440, 430, 393, 354, 351, 125, 107, 105, 92, 83, 80, 58, 44, 34, 31, 19, 17]}, "positions_Å": "Si63 1.45 4.25 12.39; N72 0.87 8.81 13.87; H90 1.00 8.12 14.60; N97 1.51 4.94 13.97; H98 0.98 5.79 14.11; H99 1.29 4.27 14.71; Ru106 2.94 7.31 17.26; C107 5.18 7.42 17.23; C108 4.60 6.49 16.30; C109 3.88 7.09 15.22; C110 3.97 5.35 16.89; H111 5.65 7.04 18.13; H112 5.56 8.36 16.85; H113 3.30 6.45 14.56; H114 4.23 8.03 14.82; H115 3.41 4.69 16.24; H116 4.41 4.91 17.78; C117 2.61 9.19 17.14; O118 2.45 10.32 17.06; C119 2.75 7.15 19.15; O120 2.68 7.04 20.29; C121 1.17 6.74 16.82; O122 0.11 6.39 16.55"}, "reactions": [{"sort": "loss of its CO to the gas", "equation": "Ru(tmm)(CO)₃ → Ru(tmm)(CO)₂* + CO", "reacting_bonds": {"where_the_path's_search_began": "at an NH₂ bonded to one Si", "bonds_to_form": ["Ru106–N97"], "bonds_to_break": ["Ru106–C117"]}, "outcome": "One saddle was found on the path.", "values": [{"quantity": "barrier, from the bound molecule to the highest saddle", "eV": {"r²SCAN+rVV10": 1.6, "HSE06-D3(BJ)": 1.6, "optB88-vdW": 1.49, "rev-vdW-DF2": 1.56, "ωB97M-V": 1.57}, "agreement": "The slab's 5 methods with dispersion span 0.11 eV, or 7% of r²SCAN+rVV10's value."}, {"quantity": "energy of the highest saddle, from the reactants apart", "eV": {"r²SCAN+rVV10": 0.92, "HSE06-D3(BJ)": 0.84, "optB88-vdW": 0.71, "rev-vdW-DF2": 0.98, "ωB97M-V": 0.85}, "agreement": "The slab's 5 methods with dispersion agree on the sign, and span 0.27 eV, or 29% of r²SCAN+rVV10's value."}, {"quantity": "reaction energy with all the products on the surface, from the reactants apart", "eV": {"r²SCAN+rVV10": 0.17, "HSE06-D3(BJ)": -0.06, "optB88-vdW": 0.0, "rev-vdW-DF2": 0.3, "ωB97M-V": -0.16}, "agreement": "The slab's 5 methods with dispersion disagree on the sign, and span 0.46 eV, or 271% of r²SCAN+rVV10's value."}, {"quantity": "reaction energy with the by-product in the gas, from the reactants apart", "eV": {"r²SCAN+rVV10": 0.4, "HSE06-D3(BJ)": 0.17, "optB88-vdW": 0.27, "rev-vdW-DF2": 0.5, "ωB97M-V": 0.06}, "agreement": "The slab's 5 methods with dispersion agree on the sign, and span 0.44 eV, or 110% of r²SCAN+rVV10's value."}, {"quantity": "desorption energy of the by-product, which includes the surface's relaxation afterwards, with no barrier searched for", "eV": {"r²SCAN+rVV10": 0.23, "HSE06-D3(BJ)": 0.23, "optB88-vdW": 0.27, "rev-vdW-DF2": 0.2, "ωB97M-V": 0.22}, "agreement": "The slab's 5 methods with dispersion agree on the sign, and span 0.07 eV, or 30% of r²SCAN+rVV10's value."}], "states": [{"state": "the path's start", "is": "a minimum", "energy_eV": -0.61, "lengths_Å": {"Ru106–N97": 3.93, "Ru106–C117": 1.91}, "bonded_neighbours_Å": {"N97": "H98 1.01, H99 1.01, Si63 1.72", "Ru106": "C117 1.91, C121 1.91, C119 1.92, C108 2.08, C109 2.24, C110 2.24, C107 2.25", "C117": "O118 1.15, Ru106 1.91"}, "bader_charges_e": {"N97": -1.56, "Ru106": 0.9, "C117": 1.0, "sum over the atoms from the gas": -0.02}, "gap_eV": {"r²SCAN+rVV10": 2.97, "HSE06-D3(BJ)": 4.02}, "dipole_e_Å": 0.27}, {"state": "the saddle", "is": "a saddle", "energy_eV": 0.92, "lengths_Å": {"Ru106–N97": 2.79, "Ru106–C117": 2.59}, "angles_deg": {"C117–Ru106–N97": 66}, "imaginary_wavenumber_per_cm": 131, "bonded_neighbours_Å": {"N97": "H98 1.01, H99 1.02, Si63 1.75", "Ru106": "C121 1.87, C119 1.88, C108 2.07, C110 2.14, C109 2.25, C107 2.29", "C117": "O118 1.14"}, "bader_charges_e": {"N97": -1.52, "Ru106": 0.88, "C117": 1.07}, "gap_eV": {"r²SCAN+rVV10": 2.47, "HSE06-D3(BJ)": 3.48}, "dipole_e_Å": 0.0}, {"state": "the path's end", "is": "a minimum", "energy_eV": 0.17, "lengths_Å": {"Ru106–N97": 2.26, "Ru106–C117": 4.26}, "bonded_neighbours_Å": {"N97": "H99 1.02, H98 1.02, Si63 1.80, Ru106 2.26", "Ru106": "C121 1.86, C119 1.88, C108 2.07, C110 2.19, C109 2.23, C107 2.28, N97 2.26", "C117": "O118 1.13"}, "bader_charges_e": {"N97": -1.47, "Ru106": 0.92, "C117": 1.2}, "gap_eV": {"r²SCAN+rVV10": 3.15, "HSE06-D3(BJ)": 4.36}, "dipole_e_Å": -0.13}, {"state": "the surface after the step", "is": "a minimum", "lengths_Å": {"Ru106–N97": 2.26}, "bonded_neighbours_Å": {"N97": "H99 1.02, H98 1.02, Si63 1.80, Ru106 2.26", "Ru106": "C121 1.86, C119 1.88, C108 2.07, C110 2.19, C109 2.23, C107 2.28, N97 2.26"}, "bader_charges_e": {"N97": -1.46, "Ru106": 0.92}, "gap_eV": {"r²SCAN+rVV10": 3.73, "HSE06-D3(BJ)": 4.69}, "band_edges_from_the_vacuum_eV": {"r²SCAN+rVV10": {"highest_filled": -5.47, "lowest_empty": -1.74}, "HSE06-D3(BJ)": {"highest_filled": -6.09, "lowest_empty": -1.39}}, "dipole_e_Å": -0.14}, {"state": "the leaving gas", "is": "a molecule of CO", "bonded_neighbours_Å": {"C117": "O118 1.13"}, "bader_charges_e": {"C117": 1.21}, "homo_lumo_gap_eV": {"r²SCAN+rVV10": 7.82, "HSE06-D3(BJ)": 9.19}}], "vibrations_at_its_top": {"method": "r²SCAN+rVV10, harmonic, with imaginary wavenumbers written as negative", "moving_atoms": "C7H6O3Ru", "zero_point_energy_less_the_reactants_eV": -0.03, "wavenumbers_per_cm": [3217, 3213, 3203, 3119, 3110, 3105, 2077, 2031, 1976, 1504, 1495, 1486, 1381, 1357, 1051, 1042, 1009, 967, 955, 901, 872, 848, 831, 781, 757, 590, 570, 528, 508, 494, 477, 460, 436, 412, 358, 308, 303, 191, 129, 123, 114, 109, 103, 89, 81, 75, 58, 43, 33, 27, -133]}, "positions_Å": {"the saddle": "Si63 1.45 4.25 12.39; N97 1.44 4.93 14.01; H98 0.97 5.82 14.09; H99 1.01 4.28 14.66; Ru106 3.01 5.28 16.29; C107 3.52 7.52 16.38; C108 4.55 6.62 15.98; C109 4.43 6.01 14.70; C110 4.97 5.72 17.02; H111 3.53 7.92 17.38; H112 3.03 8.12 15.62; H113 5.14 5.25 14.40; H114 3.90 6.52 13.91; H115 5.71 4.95 16.77; H116 5.00 6.07 18.04; C117 0.71 6.48 16.40; O118 0.18 7.05 17.23; C119 2.32 5.00 18.02; O120 2.06 4.84 19.13; C121 3.33 3.47 15.99; O122 3.69 2.38 15.86", "the surface after the step": "Si63 1.45 4.26 12.38; N97 1.40 5.10 13.98; H98 1.36 6.10 13.78; H99 0.51 4.89 14.42; Ru106 2.82 4.98 15.73; C107 3.13 7.22 15.97; C108 4.30 6.40 15.97; C109 4.62 5.81 14.71; C110 4.43 5.53 17.10; H111 2.77 7.64 16.91; H112 2.93 7.80 15.08; H113 5.46 5.12 14.65; H114 4.36 6.34 13.81; H115 5.26 4.83 17.12; H116 4.10 5.88 18.07; C119 1.46 4.72 17.00; O120 0.68 4.57 17.84; C121 3.31 3.19 15.66; O122 3.72 2.10 15.72"}}, {"sort": "addition of the face's N–H to its tmm ligand and its Ru", "equation": "N–H* + Ru(tmm)(CO)₃ → N–Ru(CO)₃(tmm·H)*", "reacting_bonds": {"where_the_path's_search_began": "at an NH₂ bonded to one Si, with that group's own hydrogen", "bonds_to_form": ["H102–C107", "Ru106–N100"], "bonds_to_break": ["N100–H102"], "bonds_free_to_break_or_stay": ["Ru106–C107"]}, "outcome": "Two saddles were found on the path. DFT relaxed another start to a lower form of the product than the path's end, and that gives the reaction energy. No way to it was joined.", "doubts": ["Some of these results are doubtful; see the notes after them."], "reference": "Its energies count from another form of the surface, 0.02 eV below the prepared one in r²SCAN+rVV10, unlike the binding's. A barrier from the bound molecule, and the rates, take each state from its own form of the surface, and the plain difference of the two states' energies is 0.02 eV smaller.", "values": [{"quantity": "barrier, from the bound molecule to the highest saddle", "eV": {"r²SCAN+rVV10": 1.06, "HSE06-D3(BJ)": 1.11, "optB88-vdW": 0.91, "rev-vdW-DF2": 0.97, "ωB97M-V": 1.27}, "agreement": "The slab's 5 methods with dispersion span 0.36 eV, or 34% of r²SCAN+rVV10's value."}, {"quantity": "energy of the highest saddle, from the reactants apart", "eV": {"r²SCAN+rVV10": 0.37, "HSE06-D3(BJ)": 0.35, "optB88-vdW": 0.13, "rev-vdW-DF2": 0.39, "ωB97M-V": 0.55}, "agreement": "The slab's 5 methods with dispersion agree on the sign, and span 0.42 eV, or 114% of r²SCAN+rVV10's value."}, {"quantity": "reaction energy with all the products on the surface, from the reactants apart", "eV": {"r²SCAN+rVV10": -0.41, "HSE06-D3(BJ)": -0.47, "optB88-vdW": -0.54, "rev-vdW-DF2": -0.3, "ωB97M-V": -0.44}, "agreement": "The slab's 5 methods with dispersion agree on the sign, and span 0.24 eV, or 59% of r²SCAN+rVV10's value."}], "states": [{"state": "saddle 1", "is": "a saddle", "energy_eV": 0.37, "lengths_Å": {"H102–C107": 2.29, "Ru106–N100": 2.88, "N100–H102": 1.02, "Ru106–C107": 3.1}, "angles_deg": {"N100–H102–C107": 129, "Ru106–C107–H102": 62, "H102–N100–Ru106": 79, "C107–Ru106–N100": 61}, "imaginary_wavenumber_per_cm": 68, "bonded_neighbours_Å": {"N100": "H101 1.01, H102 1.02, Si64 1.73", "H102": "N100 1.02", "Ru106": "C121 1.83, C119 1.93, C117 1.93, C110 2.19, C109 2.19, C108 2.29", "C107": "H112 1.09, H111 1.09, C108 1.37"}, "bader_charges_e": {"N100": -1.57, "H102": 0.39, "Ru106": 0.93, "C107": -0.13, "sum over the atoms from the gas": -0.07}, "gap_eV": {"r²SCAN+rVV10": 2.37, "HSE06-D3(BJ)": 3.05}, "dipole_e_Å": -0.06}, {"state": "the products together on the surface", "bonded_neighbours_Å": {"N100": "H101 1.01, Si64 1.70, Ru106 2.13", "H102": "C107 1.09", "Ru106": "C121 1.89, C119 1.91, C117 1.91, C110 2.26, C109 2.27, C108 2.29, N100 2.13", "C107": "H102 1.09, H112 1.09, H111 1.09, C108 1.50"}, "bader_charges_e": {"N100": -1.68, "H102": 0.01, "Ru106": 1.06, "C107": 0.04}, "gap_eV": {"r²SCAN+rVV10": 2.73, "HSE06-D3(BJ)": 3.76}, "dipole_e_Å": 0.51}], "notes_on_the_results": {"doubts": ["At saddle 1 none of the step's own bonds is clearly forming or breaking: each is either well beyond a bond's length or little changed by the unstable mode, in which C109 moves most. So it's either a very loose saddle or that of another motion on the way, such as a group's turning. Values that rest on it are this path's, and a better path may lie lower."]}}, {"sort": "a reaction in which the face's Si–N bond parts", "equation": "Ru(tmm)(CO)₃ → RuC₇H₆O₃(NH₂)*, with what it took from the face in brackets", "reacting_bonds": {"where_the_path's_search_began": "as in a pose that reacted while it was relaxed", "bonds_to_form": ["O118–Si64", "C117–N100"], "bonds_to_break": ["Si64–N100"]}, "outcome": "One saddle was found on the path.", "values": [{"quantity": "barrier, from the bound molecule to the highest saddle", "eV": {"r²SCAN+rVV10": 1.64, "HSE06-D3(BJ)": 1.62, "optB88-vdW": 1.61, "rev-vdW-DF2": 1.55, "ωB97M-V": 1.72}, "agreement": "The slab's 5 methods with dispersion span 0.17 eV, or 10% of r²SCAN+rVV10's value."}, {"quantity": "energy of the highest saddle, from the reactants apart", "eV": {"r²SCAN+rVV10": 0.96, "HSE06-D3(BJ)": 0.86, "optB88-vdW": 0.84, "rev-vdW-DF2": 0.97, "ωB97M-V": 1.0}, "agreement": "The slab's 5 methods with dispersion agree on the sign, and span 0.16 eV, or 17% of r²SCAN+rVV10's value."}, {"quantity": "reaction energy with all the products on the surface, from the reactants apart", "eV": {"r²SCAN+rVV10": -0.61, "HSE06-D3(BJ)": -0.72, "optB88-vdW": -0.61, "rev-vdW-DF2": -0.43, "ωB97M-V": -0.58}, "agreement": "The slab's 5 methods with dispersion agree on the sign, and span 0.29 eV, or 48% of r²SCAN+rVV10's value."}], "notes": ["Where two minima follow each other on the path, the saddle between them wasn't located. They can differ in conformation or in bonding."], "states": [{"state": "the saddle", "is": "a saddle", "energy_eV": 0.96, "lengths_Å": {"O118–Si64": 2.17, "C117–N100": 1.51, "Si64–N100": 1.98}, "angles_deg": {"N100–Si64–O118": 63, "Si64–N100–C117": 95}, "imaginary_wavenumber_per_cm": 155, "bonded_neighbours_Å": {"Si64": "N65 1.69, N43 1.71, N55 1.73, N100 1.98, O118 2.17", "N100": "H101 1.02, H102 1.02, C117 1.51, Si64 1.98", "C117": "O118 1.24, N100 1.51, Ru106 2.00", "O118": "C117 1.24, Si64 2.17"}, "bader_charges_e": {"Si64": 3.19, "N100": -1.26, "C117": 0.99, "O118": -1.28, "sum over the atoms from the gas": -0.42}, "gap_eV": {"r²SCAN+rVV10": 3.35, "HSE06-D3(BJ)": 4.44}, "dipole_e_Å": -0.12}, {"state": "the path's end", "is": "a minimum", "energy_eV": -0.61, "lengths_Å": {"O118–Si64": 1.68, "C117–N100": 1.32, "Si64–N100": 3.14}, "bonded_neighbours_Å": {"Si64": "N43 1.68, N65 1.69, N55 1.70, O118 1.68", "N100": "H101 1.01, H102 1.01, C117 1.32", "C117": "N100 1.32, O118 1.33, Ru106 2.03", "O118": "C117 1.33, Si64 1.68"}, "bader_charges_e": {"Si64": 3.25, "N100": -1.28, "C117": 1.15, "O118": -1.45, "sum over the atoms from the gas": -0.49}, "gap_eV": {"r²SCAN+rVV10": 3.92, "HSE06-D3(BJ)": 4.93}, "dipole_e_Å": -0.22}]}], "rates": {"about": "Rates are by transition-state theory, from each named method's energies on r²SCAN+rVV10's structures, with a value for each temperature. The spread is the range of the methods' logarithms. rev-vdW-DF2 and optB88-vdW are close kin, so their agreement shows little. Gases are ideal, with their translation, rigid rotation, symmetry number and spin. Calculated vibrations are r²SCAN+rVV10's harmonic ones, of the whole molecule and of the surface's light atoms that it engages. A small imaginary one counts as real, and any under 50 cm⁻¹ is raised to that. Estimated vibrations come from a rule of ours, which turns a gas's rigid motions into soft vibrations and is fitted to calculated ones, so their prefactors are only typical ones. On 919 calculated states, most of them outside that fit, it misses the free energy's thermal part by 12% on average (about 13-fold in a rate at 280 °C), and by far more with bulky ligands, so it's shifted to match a like calculated state where there is one. Every site is taken to cover 0.2 nm², to match the calculated one, to ignore its neighbours and to trap each molecule that strikes it while it's empty. Desorption follows from that by detailed balance. “At once” marks a constant over kT/h, about 10¹³ s⁻¹, where this theory fails and no spread is given. A reaction's rate is how fast an unreacted site is converted for good, if that were its only reaction. A product can fall back until its by-product leaves, or until a further step uses it up, which is assumed to take a second. Only the time that a site spends unreacted is counted, so a rate can exceed that step's. The rate includes the wait for a molecule, so it can't exceed the collisions, and methods that all reach that limit may still differ on the barrier. Tunnelling, other conformers and a weakly bound molecule's free gliding are left out, so the spread isn't the whole error. These are single steps on an ideal face, and not rates of growth.", "celsius": [150, 250, 350, 450], "gas_pressure_Pa": 10, "log10_collisions_with_a_site_per_second": [4.2, 4.2, 4.1, 4.1], "the_whole_molecule": {"vibrations": "calculated", "entropy_of_adsorption_J_per_mol_K_at_250_C_and_1_bar": -174, "desorption": {"log10_prefactor_per_second_at_250_C": 17.0, "arrhenius_activation_energy_eV_at_250_C": {"r²SCAN+rVV10": 0.57, "rev-vdW-DF2": 0.47, "optB88-vdW": 0.66, "HSE06-D3(BJ)": 0.65, "ωB97M-V": 0.61}, "log10_rate_constant_per_second": {"r²SCAN+rVV10": [10.3, 11.6, 12.4, 13.0], "rev-vdW-DF2": [11.5, 12.6, "at once", "at once"], "optB88-vdW": [9.1, 10.6, 11.7, 12.4], "HSE06-D3(BJ)": [9.3, 10.8, 11.8, 12.5], "ωB97M-V": [9.8, 11.2, 12.1, 12.8], "spread": [2.4, 2.0, null, null]}}, "log10_share_of_sites_taken_if_it_did_not_react": {"r²SCAN+rVV10": [-6.0, -7.4, -8.3, -8.9], "rev-vdW-DF2": [-7.2, -8.4, -9.1, -9.6], "optB88-vdW": [-4.9, -6.5, -7.5, -8.3], "HSE06-D3(BJ)": [-5.1, -6.6, -7.6, -8.4], "ωB97M-V": [-5.6, -7.0, -8.0, -8.7], "spread": [2.3, 1.9, 1.6, 1.3]}}, "reactions": [{"equation": "Ru(tmm)(CO)₃ → Ru(tmm)(CO)₂* + CO", "vibrations": "calculated", "over_its_transition_state_from_the_bound_molecule": {"log10_prefactor_per_second_at_250_C": 13.0, "arrhenius_activation_energy_eV_at_250_C": {"r²SCAN+rVV10": 1.58, "rev-vdW-DF2": 1.54, "optB88-vdW": 1.46, "HSE06-D3(BJ)": 1.58, "ωB97M-V": 1.55}, "log10_rate_constant_per_second": {"r²SCAN+rVV10": [-5.8, -2.2, 0.2, 2.0], "rev-vdW-DF2": [-5.4, -1.9, 0.5, 2.2], "optB88-vdW": [-4.5, -1.1, 1.1, 2.8], "HSE06-D3(BJ)": [-5.9, -2.3, 0.2, 1.9], "ωB97M-V": [-5.5, -2.0, 0.4, 2.2], "spread": [1.4, 1.2, 0.9, 0.9]}}, "log10_reverse_rate_constant_per_second": {"r²SCAN+rVV10": [3.6, 5.2, 6.4, 7.2], "rev-vdW-DF2": [4.4, 5.9, 6.9, 7.6], "optB88-vdW": [4.1, 5.6, 6.7, 7.5], "HSE06-D3(BJ)": [1.8, 3.8, 5.1, 6.1], "ωB97M-V": [0.5, 2.7, 4.3, 5.4], "spread": [3.9, 3.2, 2.6, 2.2]}, "desorption_of_its_by_product": {"log10_prefactor_per_second_at_250_C": 14.2, "arrhenius_activation_energy_eV_at_250_C": {"r²SCAN+rVV10": 0.13, "optB88-vdW": 0.18, "HSE06-D3(BJ)": 0.14, "ωB97M-V": 0.13}, "log10_rate_constant_per_second": {"r²SCAN+rVV10": [12.6, 12.9, "at once", "at once"], "rev-vdW-DF2": ["at once", "at once", "at once", "at once"], "optB88-vdW": [12.1, 12.5, 12.8, 12.9], "HSE06-D3(BJ)": [12.5, 12.9, 13.1, "at once"], "ωB97M-V": [12.7, 13.0, "at once", "at once"]}}, "log10_chance_that_a_colliding_molecule_reacts_before_it_leaves": {"r²SCAN+rVV10": [-16.1, -13.8, -12.2, -11.1], "rev-vdW-DF2": [-16.9, -14.4, -12.8, -11.5], "optB88-vdW": [-13.6, -11.8, -10.5, -9.6], "HSE06-D3(BJ)": [-15.2, -13.1, -11.6, -10.5], "ωB97M-V": [-15.3, -13.2, -11.7, -10.6], "spread": [3.3, 2.6, 2.3, 1.9]}, "log10_rate_per_site_per_second_if_it_were_the_only_reaction": {"r²SCAN+rVV10": [-11.9, -9.6, -8.1, -7.0], "rev-vdW-DF2": [-12.6, -10.3, -8.6, -7.4], "optB88-vdW": [-9.4, -7.6, -6.4, -5.5], "HSE06-D3(BJ)": [-10.9, -8.9, -7.5, -6.4], "ωB97M-V": [-11.0, -9.0, -7.6, -6.5], "spread": [3.2, 2.7, 2.2, 1.9]}}, {"equation": "N–H* + Ru(tmm)(CO)₃ → N–Ru(CO)₃(tmm·H)*", "note": "By r²SCAN+rVV10 at 150 °C its product mostly falls back, so its rate rests on the assumed further step, and would be higher if that is quicker.", "vibrations": "calculated", "over_its_transition_state_from_the_bound_molecule": {"log10_prefactor_per_second_at_250_C": 12.7, "arrhenius_activation_energy_eV_at_250_C": {"r²SCAN+rVV10": 1.03, "rev-vdW-DF2": 0.94, "optB88-vdW": 0.88, "HSE06-D3(BJ)": 1.08, "ωB97M-V": 1.24}, "log10_rate_constant_per_second": {"r²SCAN+rVV10": [0.5, 2.8, 4.4, 5.5], "rev-vdW-DF2": [1.5, 3.6, 5.1, 6.1], "optB88-vdW": [2.2, 4.2, 5.6, 6.5], "HSE06-D3(BJ)": [-0.2, 2.2, 3.9, 5.1], "ωB97M-V": [-2.1, 0.7, 2.6, 4.0], "spread": [4.3, 3.5, 3.0, 2.5]}}, "log10_reverse_rate_constant_per_second": {"r²SCAN+rVV10": [4.8, 6.5, 7.7, 8.5], "rev-vdW-DF2": [6.1, 7.5, 8.5, 9.3], "optB88-vdW": [6.2, 7.6, 8.6, 9.3], "HSE06-D3(BJ)": [4.5, 6.2, 7.5, 8.3], "ωB97M-V": [2.4, 4.6, 6.1, 7.1], "spread": [3.8, 3.0, 2.5, 2.2]}, "log10_rate_of_first_reaching_its_product_per_site_per_second": {"r²SCAN+rVV10": [-5.6, -4.6, -3.9, -3.4], "rev-vdW-DF2": [-5.7, -4.7, -4.0, -3.5], "optB88-vdW": [-2.7, -2.3, -2.0, -1.7], "HSE06-D3(BJ)": [-5.3, -4.4, -3.7, -3.2], "ωB97M-V": [-7.7, -6.3, -5.4, -4.6], "spread": [5.0, 4.0, 3.4, 2.9]}, "log10_rate_per_site_per_second_if_it_were_the_only_reaction": {"r²SCAN+rVV10": [-10.4, -11.1, -11.6, -12.0], "rev-vdW-DF2": [-11.8, -12.3, -12.6, -12.8], "optB88-vdW": [-8.9, -9.9, -10.6, -11.1], "HSE06-D3(BJ)": [-9.7, -10.6, -11.2, -11.6], "ωB97M-V": [-10.1, -10.9, -11.4, -11.8], "spread": [2.9, 2.4, 2.0, 1.7]}}, {"equation": "Ru(tmm)(CO)₃ → RuC₇H₆O₃(NH₂)*, with what it took from the face in brackets", "note": "By r²SCAN+rVV10 at 450 °C its product mostly falls back, so its rate rests on the assumed further step, and would be higher if that is quicker.", "vibrations": "calculated and estimated", "over_its_transition_state_from_the_bound_molecule": {"log10_prefactor_per_second_at_250_C": 10.8, "log10_rate_constant_per_second": {"r²SCAN+rVV10": [-8.7, -5.0, -2.4, -0.6], "rev-vdW-DF2": [-7.6, -4.1, -1.7, 0.0], "optB88-vdW": [-8.3, -4.7, -2.2, -0.4], "HSE06-D3(BJ)": [-8.5, -4.8, -2.3, -0.5], "ωB97M-V": [-9.6, -5.7, -3.1, -1.1], "spread": [2.0, 1.6, 1.4, 1.1]}}, "log10_rate_per_site_per_second_if_it_were_the_only_reaction": {"r²SCAN+rVV10": [-14.7, -12.4, -11.0, -11.4], "rev-vdW-DF2": [-14.8, -12.5, -12.2, -12.6], "optB88-vdW": [-13.2, -11.2, -10.8, -11.4], "HSE06-D3(BJ)": [-13.5, -11.4, -10.2, -10.6], "ωB97M-V": [-15.2, -12.7, -11.3, -11.6], "spread": [2.0, 1.5, 2.0, 2.0]}}]}, "run_times": ["placing of the adsorbate's starts, by geometry alone: 4 s on 4 vCPUs (AMD EPYC).", "relaxations with a learned potential, and not DFT, 2 runs (122 atoms): 2 to 51 s each on one shared H100.", "anneals by molecular dynamics, and relaxations with a learned potential, and not DFT, 4 runs (120 to 122 atoms): 40 to 56 s each on one shared H100.", "search for poses with the learned potential PET-MAD-S 1.6.0 and D3 (122 atoms): 1,343 s on 16 vCPUs (Intel Xeon).", "r²SCAN+rVV10 relaxation, with the learned potential PET-MAD choosing the steps, 15 runs (105 to 122 atoms): 31 to 178 s each on 16 vCPUs (AMD EPYC, Intel Xeon).", "r²SCAN+rVV10 single point, with a search for lower electronic states, 21 runs (105 to 122 atoms): 30 to 215 s each on 16 vCPUs (AMD EPYC, Intel Xeon).", "r²SCAN+rVV10 relaxation of a molecule in the DFT code, with the learned potential PET-MAD choosing the steps, 2 runs (2 to 17 atoms): 20 to 42 s each on 8 vCPUs (AMD EPYC).", "r²SCAN+rVV10 single point of a molecule in the DFT code, with a search for lower electronic states, 2 runs (2 to 17 atoms): 21 to 45 s each on 8 vCPUs (AMD EPYC).", "search for the step's paths with the learned potential PET-MAD and D3(BJ), 2 runs (122 atoms): 4,729 to 6,132 s each on 16 vCPUs (Intel Xeon).", "first guesses at the step's saddles with the learned potential PET-MAD and D3(BJ), 2 runs (122 atoms): 484 to 494 s each on 16 vCPUs (AMD EPYC).", "searches for saddles and their ends with a learned potential, and not DFT, 6 runs (122 atoms): 18 to 344 s each on one shared H100.", "turning groups about their bonds, with no energies, 2 runs: 2 s each on 4 vCPUs (AMD EPYC).", "checks of the proposed structures with the learned potential PET-MAD and D3(BJ), 2 runs (122 atoms): 274 to 275 s each on 8 vCPUs (AMD EPYC).", "r²SCAN+rVV10 search for saddles and their ends in the DFT code, with the learned potential PET-MAD choosing the steps, 3 runs (122 atoms): 768 to 1,513 s each on 16 vCPUs (AMD EPYC).", "rev-vdW-DF2 single point of a molecule in the DFT code, with a search for lower electronic states, 2 runs (2 to 17 atoms): 14 to 36 s each on 8 vCPUs (AMD EPYC).", "optB88-vdW single point of a molecule in the DFT code, with a search for lower electronic states, 2 runs (2 to 17 atoms): 15 to 38 s each on 8 vCPUs (AMD EPYC).", "HSE06-D3(BJ) single point of a molecule in the DFT code, with a search for lower electronic states (17 atoms): 16 s on one H200.", "ωB97M-V single point of a molecule in the DFT code, with a search for lower electronic states (17 atoms): 24 s on one H200.", "rev-vdW-DF2 single point, with a search for lower electronic states, 4 runs (105 to 122 atoms): 24 to 36 s each on 16 vCPUs (AMD EPYC).", "optB88-vdW single point, with a search for lower electronic states, 4 runs (105 to 122 atoms): 24 to 39 s each on 16 vCPUs (AMD EPYC).", "HSE06-D3(BJ) single point, with a search for lower electronic states, 3 runs (105 to 122 atoms): 11 to 17 s each on one H200.", "ωB97M-V single point, with a search for lower electronic states, 3 runs (105 to 122 atoms): 24 to 25 s each on one H200.", "rev-vdW-DF2 single points on 4 structures in the DFT code, with a search for lower electronic states, 2 runs (122 atoms): 134 to 179 s each on 16 vCPUs (AMD EPYC).", "optB88-vdW single points on 4 structures in the DFT code, with a search for lower electronic states, 2 runs (122 atoms): 126 to 179 s each on 16 vCPUs (AMD EPYC).", "HSE06-D3(BJ) single points on 4 structures in the DFT code, with a search for lower electronic states, 2 runs (122 atoms): 55 to 57 s each on one H200.", "ωB97M-V single points on 4 structures in the DFT code, with a search for lower electronic states, 2 runs (122 atoms): 94 to 98 s each on one H200.", "HSE06-D3(BJ) single point of a molecule in the DFT code, with a search for lower electronic states (2 atoms): 16 s on 8 vCPUs (AMD EPYC).", "ωB97M-V single point of a molecule in the DFT code, with a search for lower electronic states (2 atoms): 32 s on 8 vCPUs (AMD EPYC).", "rev-vdW-DF2 single points on 3 structures in the DFT code, with a search for lower electronic states (122 atoms): 105 s on 16 vCPUs (AMD EPYC).", "optB88-vdW single points on 3 structures in the DFT code, with a search for lower electronic states (122 atoms): 97 s on 16 vCPUs (AMD EPYC).", "HSE06-D3(BJ) single points on 3 structures in the DFT code, with a search for lower electronic states (122 atoms): 35 s on one H200.", "ωB97M-V single points on 3 structures in the DFT code, with a search for lower electronic states (122 atoms): 84 s on one H200.", "r²SCAN+rVV10 force constants by finite differences in the DFT code, 18 runs (105 to 122 atoms): 111 to 1,270 s each on 16 vCPUs (AMD EPYC, Intel Xeon).", "r²SCAN+rVV10 force constants by finite differences in the DFT code, 2 runs (2 to 17 atoms): 45 to 810 s each on 8 vCPUs (AMD EPYC).", "HSE06-D3(BJ) single point, with a search for lower electronic states (122 atoms): 393 s on 16 vCPUs (Intel Xeon).", "ωB97M-V single point, with a search for lower electronic states (122 atoms): 515 s on 16 vCPUs (AMD EPYC)."]}